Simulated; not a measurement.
{"formula": "Ti2V4Ga3N3", "space_group": "C2/c", "property": "plasma frequency and Fermi velocity", "method": {"name": "r²SCAN", "program": "The DFT code and BoltzTraP2 26.3.1", "known_error": "In our tests on 28 metals, its plasma frequencies missed the measured ones by 13% in the median and were mostly too high, most of all in the magnets Fe and FeSn, at 1.7 and 2.6 times the measured."}, "notes": ["BoltzTraP2 interpolated the bands from 523 irreducible k-points. The sums over the Fermi surface are at 300 K, without spin–orbit coupling. The plasma frequency is Drude's, unscreened. All electrons are taken to have one mean free path λ, which isn't calculated. Correlations that make electrons heavier are left out.", "These are the figures of the magnetic order that is given, and can change much with that order."], "caution": "The crystal's structure or ground state is in some doubt; see the notes after the results.", "structure": {"cell": {"a": 8.88, "b": 5.132, "c": 13.102, "beta": 103.05}, "sites": [["Ti", "8f", 0.0528, 0.0832, 0.9076], ["V", "8f", 0.1108, 0.4184, 0.0819], ["V", "8f", 0.222, 0.4161, 0.4182], ["Ga", "4e", 0, 0.5519, 0.25], ["Ga", "8f", 0.1819, 0.0989, 0.2497], ["N", "4c", 0.25, 0.25, 0], ["N", "8f", 0.0812, 0.2441, 0.5]], "relaxed_in": "r²SCAN", "starting_structure": "a calculated one from the Open Quantum Materials Database"}, "values": {"plasma_frequency_eV": 2.36, "rms_fermi_velocity_1e5_m_per_s": 2.75, "resistivity_times_mean_free_path_1e-16_ohm_m2": 25.5, "lowest_plasma_frequency_eV": 1.0, "highest_plasma_frequency_eV": 2.84, "resistivity_times_mean_free_path_along_best_axis_1e-16_ohm_m2": 18.2, "resistivity_times_mean_free_path_along_worst_axis_1e-16_ohm_m2": 112}, "ground_state": {"method": "r²SCAN", "program": "dft", "energy_above_hull_meV_per_atom": 18, "magnetic_order": "antiferromagnetic"}, "notes_on_the_results": {"notes": ["The plasma frequency is 2.84 eV along a, 2.76 along b and 1.00 normal to the ab plane, with a root mean square of 2.36. On their own k-mesh, these sums have 0.34 states per eV and atom at the Fermi level.", "The resistivity times λ is 18.2 × 10⁻¹⁶ Ω m² along a, 18.6 along b and 112 normal to the ab plane, with a harmonic mean of 25.5.", "The remaining notes are on the crystal's structure and ground state.", "Only some starts reach its moments, and DFT often gives such a metal moments that the real one lacks, so this one's may not be real."]}, "run_times": {"this_property": ["r²SCAN single point with band energies, 5 runs (24 atoms, 300 k-points, spin-polarised): from 86 s (bands at 86 k-points) to 6.1 min (bands at 523 k-points) on 16 vCPUs (Intel Xeon), summing to 21 min.", "BoltzTraP2, band interpolation and Boltzmann transport, 3 runs (24 atoms, 20 bands): from 5 s (86 irreducible k-points) to 9 s (523 irreducible k-points) on 4 vCPUs (AMD EPYC), summing to 19 s.", "Together these used 5.5 vCPU-hours."]}}